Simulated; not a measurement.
{"formula": "YMgCuAg", "space_group": "F-43m", "property": "Bader charges", "method": {"name": "r²SCAN, with Bader's analysis of the density", "program": "our DFT code", "known_error": "In our tests on over 100 crystals, our DFT code's and VASP's mean charges of an element differed by 0.01 e in the median, and by about 0.3 e at most, in perchlorates, where our DFT code's match a calculation with all the electrons."}, "notes": ["A Bader charge is not an oxidation state: in a salt it's usually smaller, and in an alloy it also counts how the atoms share the space.", "Our own script averages the atoms' charges, and gives any maximum of the density on a bond between two like atoms of a non-metal or metalloid to those atoms.", "Electrons between the atoms, as in an electride, count as an atom's unless the density has a maximum there."], "structure": {"cell": {"a": 6.805}, "sites": [["Y", "4a", 0, 0, 0], ["Mg", "4b", 0.5, 0.5, 0.5], ["Cu", "4c", 0.25, 0.25, 0.25], ["Ag", "4d", 0.75, 0.75, 0.75]], "relaxed_in": "r²SCAN", "starting_structure": "a calculated one from the Alexandria database"}, "values": {"mean_charges_e": {"Y": 1.61, "Mg": 1.48, "Cu": -1.42, "Ag": -1.67}, "mean_basin_volumes_Å3": {"Y": 15.8, "Mg": 7.0, "Cu": 25.8, "Ag": 30.1}}, "ground_state": {"method": "r²SCAN", "program": "our DFT code", "energy_above_hull_meV_per_atom": 50, "magnetic_order": "none"}, "run_times": {"this_property": ["Our DFT code, r²SCAN single point with Bader charges (4 atoms, 14×14×14 k-mesh): 13 s on 4 vCPUs (AMD EPYC)."]}}